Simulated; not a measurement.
{"material": "amorphous Al₂O₃", "defect": "Ge in place of Al", "method": "These results are calculated by density functional theory, in the hybrid HSE06 unless a key names another functional. The film is modelled by 6 periodic cells, with no surface, which were chosen from 8 for a low energy and a wide gap. First the learned potential PET-MAD-S 1.6 quenched them from the melt at about 60 K/ps, with springs to keep hot anions from pairing. r²SCAN then aged each by keeping whichever of over 100 local disturbances lowered it, and r²SCAN+rVV10 relaxed it to zero stress. Plain r²SCAN then relaxed its atoms once more. Each site is a random Al atom of a cell. The film only relaxes about the defect, and isn't melted or annealed with it, so an impurity that was there during growth may be bonded otherwise. Our plane-wave PAW DFT code relaxed each charge at fixed volume and spin, first in r²SCAN (500 eV) from distorted starts and from the neighbouring charges' structures, and then in HSE06 (450 eV) from the best of those, at the k-point (¼, ¼, ¼), with Γ too for the band edges. Spin–orbit coupling and zero-point motion are left out. Charged cells have Kumagai and Oba's correction, and vertical levels that of Gake et al., both in our own code, with the film's dielectric constants from perturbation theory in r²SCAN, at Γ in one to three of its cells.", "known_error": "In our tests, mostly on vacancies, H and main-group guests in oxides and nitrides, a site's thermodynamic level in HSE06 moved by 0.05 eV in VASP at the same structures (root mean square), by 0.2 in a cell four times as large, and by 0.2 with 60% more starts, which moved a mean of six sites by 0.1. Most hardly moved, and a few by 1 eV or more. Those starts moved HSE06's vertical levels by 0.4 eV, and formation energies in both HSE06 and r²SCAN by 0.2, apart from two sites in Si₃N₄. Where we compared them, HSE06's gaps of such cells lay from about 1.5 eV under measured ones (SiO₂ and AlN) to about 1 over (Nb₂O₅), so whether a level near an edge is in a real film's gap isn't settled.", "check_against_measurements": "In HSE06, eleven vertical levels in amorphous oxides were 0.9 eV from measured absorption, photoemission and detrapping energies (root mean square), which misses our bar of 0.6, though an absorption also has the attraction that these leave out. The error in a change was 1.2 eV, against 2.1 for predicting none. HSE06's thermodynamic levels in two silicate glasses failed against redox potentials in melts: under 80% of pairs were in order, and changes were worse than predicting none. A melt compensates each charge and these cells don't, and the errors follow the defect's charge, by about 1 eV for each unit.", "definitions": "A level is the Fermi level at which two relaxed charges are equal in energy, whatever barrier lies between them. A vertical level keeps the atoms of its first charge, and has no attraction between electron and hole. Each method's edges are its own highest filled and lowest empty levels of the same cell with nothing added. They can be tail states, and they and the film's own traps can lie on the miscoordinated atoms that a fast quench leaves. U is the level at which a charge gains an electron less that at which it loses one. It is given only at sites where every carrier is on or beside the defect, and the spin on the Ge changes in both steps with no bond between anions made or broken, so its mean needn't be the difference of the mean levels. A carrier counts as spread if under about half of it lies in a sphere of 15 atoms' volume. So small a cell can't hold a shallow, hydrogen-like state. A state with no unpaired electron is spin-restricted. Each method has its own state of each charge, which is the lowest that it found, except that one with a spread carrier has to be 0.7 eV lower to count, and one with a carrier trapped elsewhere 0.5 eV. Charges that weren't tried can be lower, as the film itself can trap further carriers. A bond is any contact within 0.45 Å of the covalent radii's sum that no third atom bridges at over 80°. Formation energies have the Fermi level at the method's own valence edge, and exchange atoms with Ge and fcc Al. They leave out what the glass itself gained, where undoing the defect shows a gain. If the Ge held all the change, its formal valence would be the charge plus 3. An atom's spin or share is that in its Voronoi cell.", "charges_tried": ["+1", "0", "−1"], "site": "5 of 6", "place_angstrom": [8.61, 3.69, 3.66], "bonds_of_the_Al_that_was_there_in_r2scan": "O at 1.80, O at 1.81, O at 1.84, O at 1.92, O at 2.17 Å", "the_host_cells_atoms_by_number_of_bonds_in_r2scan": {"Al": {"4": 24, "5": 18, "6": 2}, "O": {"2": 4, "3": 58, "4": 4}}, "structure_before_relaxing_made_from_the_r2scan_host": {"lattice_angstrom": [[10.76, 0.053, -0.124], [0.053, 10.451, 0.085], [-0.123, 0.085, 10.452]], "positions_angstrom": {"Al1": [5.57, 2.21, 2.63], "Al2": [6.56, 7.58, 10.44], "Al3": [8.26, 2.24, 7.97], "Al4": [1.29, 0.27, 4.81], "Al5": [3.82, 8.8, 1.04], "Al6": [1.55, 2.89, 6.32], "Al7": [9.18, 9.46, 0.87], "Al8": [4.74, 8.93, 8.48], "Al9": [1.46, 7.59, 5.53], "Al10": [5.71, 5.03, 8.74], "Al11": [4.79, 2.95, 6.31], "Al12": [0.52, 2.79, 3.82], "Al13": [7.01, 4.79, 1.19], "Al14": [9.42, 7.19, 7.05], "Al15": [5.37, 8.27, 4.06], "Al16": [2.75, 3.85, 2.06], "Al17": [10.48, 10.25, 8.64], "Al18": [10.44, 5.08, 5.86], "Al19": [2.83, 6.94, 2.74], "Al20": [4.54, 10.47, 5.92], "Al21": [7.46, 10.22, 8.78], "Al22": [10.41, 4.63, 1.31], "Al23": [8.62, 9.51, 6.16], "Al24": [3.4, 6.16, 10.21], "Al25": [3.14, 4.82, 4.74], "Al26": [3.12, 3.59, 9.37], "Al27": [5.78, 2.25, 10.0], "Al28": [2.93, 1.21, 8.31], "Al29": [8.92, 5.18, 9.27], "Al30": [6.13, 7.31, 6.44], "Al31": [8.54, 0.95, 3.16], "Al32": [6.01, 5.14, 3.85], "Al33": [3.06, 6.56, 7.48], "Al34": [6.32, 10.14, 1.97], "Al35": [1.05, 0.19, 1.58], "Al36": [1.97, 8.87, 8.66], "Al37": [7.49, 4.44, 6.65], "Al38": [0.41, 7.01, 9.93], "Al39": [7.26, 1.35, 5.45], "Al40": [3.32, 0.72, 3.01], "Al41": [7.81, 7.52, 2.64], "Al42": [0.09, 2.44, 9.64], "Al43": [0.0, 8.19, 3.4], "O44": [5.49, 1.46, 5.67], "O45": [1.37, 1.04, 3.14], "O46": [6.76, 8.82, 3.2], "O47": [6.01, 1.39, 1.1], "O48": [0.59, 1.65, 5.54], "O49": [2.71, 6.13, 5.79], "O50": [1.42, 7.17, 3.69], "O51": [3.29, 5.27, 3.04], "O52": [8.05, 2.66, 6.27], "O53": [7.42, 4.56, 4.71], "O54": [8.45, 0.11, 4.7], "O55": [7.04, 1.45, 9.08], "O56": [8.14, 3.91, 8.41], "O57": [0.55, 8.76, 9.71], "O58": [2.18, 8.19, 7.05], "O59": [5.66, 6.67, 4.78], "O60": [8.12, 8.06, 0.96], "O61": [2.06, 6.72, 9.09], "O62": [5.58, 8.93, 0.88], "O63": [3.78, 5.03, 8.49], "O64": [10.69, 9.37, 1.88], "O65": [9.83, 6.63, 8.74], "O66": [9.94, 9.14, 7.24], "O67": [5.09, 0.41, 3.1], "O68": [5.96, 3.98, 10.24], "O69": [1.73, 2.61, 9.02], "O70": [7.2, 2.04, 3.66], "O71": [0.63, 9.15, 4.82], "O72": [3.06, 0.19, 4.79], "O73": [4.6, 7.49, 7.51], "O74": [3.69, 2.42, 2.53], "O75": [8.96, 9.92, 9.63], "O76": [0.31, 1.04, 0.32], "O77": [3.44, 9.02, 9.66], "O78": [9.87, 1.58, 8.32], "O79": [6.56, 5.89, 7.41], "O80": [1.49, 0.12, 8.21], "O81": [6.68, 6.2, 2.35], "O82": [2.82, 10.17, 1.64], "O83": [3.09, 4.43, 0.42], "O84": [3.17, 2.38, 6.88], "O85": [5.46, 9.03, 5.64], "O86": [3.96, 8.22, 3.06], "O87": [7.87, 7.94, 6.38], "O88": [8.11, 0.08, 1.75], "O89": [8.69, 4.37, 1.95], "O90": [10.12, 4.03, 10.1], "O91": [0.2, 6.18, 1.0], "O92": [7.58, 5.92, 10.23], "O93": [5.14, 6.53, 10.01], "O94": [4.21, 10.43, 7.67], "O95": [2.98, 7.2, 1.03], "O96": [8.94, 5.47, 6.64], "O97": [10.19, 4.22, 4.36], "O98": [4.72, 4.14, 5.0], "O99": [0.75, 4.2, 7.04], "O100": [7.59, 0.22, 7.0], "O101": [0.03, 6.78, 6.06], "O102": [9.26, 7.51, 3.5], "O103": [5.93, 3.94, 2.46], "O104": [5.82, 3.59, 7.51], "O105": [4.11, 2.1, 9.4], "O106": [0.99, 3.67, 2.22], "O107": [6.44, 8.82, 8.99], "O108": [2.01, 3.51, 4.68], "O109": [9.7, 2.19, 3.15], "Ge110": [8.61, 3.69, 3.66]}}, "gap_in_hse06_ev": 5.31, "gap_in_r2scan_ev": 4.22, "levels": [{"charges": "+1/0", "above_valence_edge_in_hse06_ev": 4.01, "below_conduction_edge_in_hse06_ev": 1.3, "above_valence_edge_in_r2scan_ev": 3.05}, {"charges": "0/−1", "above_valence_edge_in_hse06_ev": 3.09, "below_conduction_edge_in_hse06_ev": 2.22, "above_valence_edge_in_r2scan_ev": 2.29}, {"charges": "+1/−1", "above_valence_edge_in_hse06_ev": 3.55, "below_conduction_edge_in_hse06_ev": 1.76, "above_valence_edge_in_r2scan_ev": 2.67}], "vertical_levels": [{"from_charge": "0", "to_charge": "+1", "above_valence_edge_in_hse06_ev": 1.94, "below_conduction_edge_in_hse06_ev": 3.37}, {"from_charge": "0", "to_charge": "−1", "above_valence_edge_in_hse06_ev": 5.37, "below_conduction_edge_in_hse06_ev": -0.06, "notes_on_hse06": ["Here it lies within the conduction band."]}, {"from_charge": "−1", "to_charge": "0", "above_valence_edge_in_hse06_ev": 0.96, "below_conduction_edge_in_hse06_ev": 4.35}], "u_by_charge_in_hse06_ev": {"0": -0.92}, "states_in_hse06": [{"charge": "+1", "unpaired_electrons": 0, "lowest_of_the_charges_tried_at_fermi_levels": "below 3.55 eV", "formation_energy_in_r2scan_ev": 2.39, "correction_included_in_hse06_ev": 0.32, "bonds_of_the_added_Ge": "O at 1.78, O at 1.81, O at 1.81, O at 1.91, O at 2.05 Å", "unpaired_electrons_tried_in_either_method": [0], "starts": {"HSE06": 1, "r²SCAN": 7}, "largest_force_ev_per_angstrom": 0.041}, {"charge": "0", "unpaired_electrons": 1, "carriers": "on or beside the defect", "formation_energy_in_r2scan_ev": 5.44, "bonds_of_the_added_Ge": "O at 1.83, O at 1.90, O at 1.90, O at 2.15 Å", "atoms_with_most_spin": [{"atom": "Ge110", "spin": 0.42}, {"atom": "O53", "spin": 0.16, "from_the_added_atom_angstrom": 1.9, "bonds": "Al at 1.76, Ge at 1.90, Al at 1.94 Å"}, {"atom": "O109", "spin": 0.12, "from_the_added_atom_angstrom": 2.1, "bonds": "Al at 1.71, Al at 1.79, Ge at 2.15 Å"}], "unpaired_electrons_tried_in_either_method": [1], "starts": {"HSE06": 1, "r²SCAN": 12}, "largest_force_ev_per_angstrom": 0.012, "relaxed_positions_of_atoms_that_moved_over_0.15_angstrom": {"O53": [7.4, 4.76, 4.79], "O70": [7.03, 1.75, 3.67], "O89": [8.78, 4.51, 1.92], "O109": [9.77, 2.13, 3.02]}}, {"charge": "−1", "unpaired_electrons": 0, "carriers": "on or beside the defect", "lowest_of_the_charges_tried_at_fermi_levels": "above 3.55 eV", "formation_energy_in_r2scan_ev": 7.73, "correction_included_in_hse06_ev": 0.07, "bonds_of_the_added_Ge": "O at 1.85, O at 1.87 Å", "unpaired_electrons_tried_in_either_method": [0, 2], "starts": {"HSE06": 1, "r²SCAN": 17}, "largest_force_ev_per_angstrom": 0.037, "relaxed_positions_of_atoms_that_moved_over_0.15_angstrom": {"Al10": [5.79, 5.22, 8.85], "Al18": [10.52, 5.07, 6.08], "Al22": [10.58, 4.58, 1.1], "Al29": [8.84, 5.17, 9.58], "Al42": [0.22, 2.4, 9.55], "O53": [7.34, 4.64, 4.91], "O65": [9.71, 6.62, 8.86], "O69": [1.88, 2.54, 9.03], "O70": [7.08, 1.89, 3.72], "O89": [8.77, 4.58, 0.92], "O90": [10.49, 4.05, 9.89], "O92": [7.22, 6.06, 9.97], "O93": [4.96, 6.7, 10.04], "O97": [10.3, 4.2, 4.57], "O99": [0.9, 4.14, 7.12], "Ge110": [8.68, 4.22, 3.67]}}]}